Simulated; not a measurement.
{"formula": "SiC", "space_group": "F-43m", "property": "an insulator's onset of absorption, refractive index and limiting solar efficiency", "method": {"name": "an absorption spectrum, starting from the crystal as relaxed in r²SCAN", "program": "dft", "settings": {"gap": "own", "wavelength": 589, "thickness": 500}, "run_in": "r²SCAN", "by_quantity": ["optical gap: r²SCAN with independent particles and r²SCAN's gap, where absorption reaches 1 per μm; by direct transitions alone, 3.33 eV above the indirect gap", "birefringence: r²SCAN with independent particles and r²SCAN's gap, at 589 nm; in size", "birefringence: r²SCAN with independent particles and r²SCAN's gap, at long wavelengths; in size", "electronic permittivity: r²SCAN with independent particles and r²SCAN's gap", "refractive index: r²SCAN with independent particles and r²SCAN's gap, at 589 nm", "refractive index: r²SCAN with independent particles and r²SCAN's gap, at long wavelengths"], "in_general": "Direct transitions are summed as independent particles, usually on r²SCAN's bands, and all are moved by one shift, to the chosen method's least direct gap. Excitons, local fields, phonons and spin–orbit coupling are left out. Abbe numbers are typically a quarter too high, and absorption near the edge is often only half the measured. The DFT code gives the shifted dielectric function and the gap's transitions, from few k-points, since it interpolates by k·p theory. Our own scripts work out the absorption, indices, Kane energy and a film's limiting efficiency under NREL's ASTM G173 spectrum."}, "values": {"photon_energy_at_which_absorption_reaches_1_per_μm_in_eV": "5.05 (by direct transitions alone, 3.33 eV above the indirect gap)", "height_of_the_onset_of_absorption_above_the_band_gap_in_eV": 3.33, "Kane_energy_of_the_transition_across_the_least_direct_gap_in_eV": 12.39, "spread_of_the_onset_of_absorption_between_polarisations_in_eV": 0, "absorption_coefficient_at_589_nm_in_per_μm": 0, "limiting_solar_efficiency_of_a_film_500_nm_thick_in_%": 0, "refractive_index_at_589_nm": 2.64, "refractive_index_at_589_nm_if_that_lies_below_the_direct_gap": 2.64, "long-wave_refractive_index_by_independent_particles": 2.56, "electronic_permittivity_by_independent_particles": 6.54, "birefringence_at_589_nm": 0, "birefringence_at_589_nm_if_that_lies_below_the_direct_gap": 0, "long-wave_birefringence_by_independent_particles": 0, "Abbe_number": null}, "structure": {"cell": {"a": 4.356}, "sites": [["Si", "4a", 0, 0, 0], ["C", "4c", 0.25, 0.25, 0.25]], "relaxed_in": "r²SCAN", "starting_structure": "a measured one from the Crystallography Open Database"}, "notes_on_the_results": {"notes": ["Optical spectrum by independent particles, in the DFT code with r²SCAN, without excitons, local fields, phonons or spin–orbit coupling. The least direct gap is the same as in r²SCAN, 5.05 eV. The band gap in r²SCAN is 1.71 eV, and without phonons nothing is absorbed between the two.", "The transition across r²SCAN's least direct gap, at X, is allowed: its Kane energy 2|p|²/m is 12.39 eV, as a mean over polarisations. That is summed over the 2 transitions within about 0.03 eV of the lowest.", "Averaged over polarisations, absorption reaches 1 per μm (10⁴ cm⁻¹) at 5.05 eV, which is 3.33 eV above the band gap of 1.71 eV, and 10 per μm at 5.17 eV. At 589 nm (2.10 eV) there is none.", "Up to 12 eV, the mean ε₂ has peaks of 25 at 7.5 eV and 16 at 8.8 eV.", "With the ions held, the mean permittivity is 6.54 in the static limit, for a long-wave index of 2.56. At 589 nm the refractive index is 2.64. The index rises by 0.0594 from 656 to 486 nm, for an Abbe number of 27.6, which doesn't count, since with phonons the crystal would absorb some of that light across its indirect gap.", "Sunlight (AM1.5G) offers 22.1 mA/cm² above the band gap of 1.71 eV, of which a film 500 nm thick on a mirror, with no reflection at its front, absorbs 0.0 by direct transitions. With only the radiative loss of a perfect absorber with that gap, the film's efficiency would be 0.0%."]}, "run_times": {"this_calculation": ["r²SCAN single point with independent-particle optics, 2 runs (2 atoms, 9×9×9 k-mesh): 1 s (1 k-point for the optics, 5 empty bands) and 2 s (6 empty bands) on 4 vCPUs (Intel Xeon)."]}}